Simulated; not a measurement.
{"material": "amorphous Ge₀.₆Zr₀.₄O₂ on monolayer WS₂", "family": "amorphous insulators on monolayer channels", "design": {"channel": "WS2", "host": "Ge", "guest": "Zr", "share": 0.4, "nitrogen": 0}, "what": "one periodic stack of amorphous Ge₀.₆Zr₀.₄O₂ and monolayer WS₂, with two interfaces", "formula": "W12Zr16Ge24H8O84S24", "method": "A stack is periodic, with one perfect trigonal prismatic sheet of 12 formula units between the two faces of a film of the insulator. The film was melted and quenched alone by the learned potential PET-MAD, with every mass set to 25 u, and four hydrogens on each face, which extra anions balance (two H₂O in an oxide). Restraints kept it within 21 Å, the anions apart, and each hydrogen on an anion near its face. That potential, with D3's dispersion, laid the sheet on the film and set the stack's height. Then r²SCAN+rVV10 relaxed its atoms for up to about eight steps at Γ, and r²SCAN at one other k-point lined up the sheet and the film's middle by the potentials at their atoms. The insulator's edges are medians over 6 cells of the glass alone, which PET-MAD quenched and r²SCAN relaxed. They are from PBE0 with 1/ε∞ of exact exchange, in one snapshot of PET-MAD's zero-point and 300 K vibrations. The sheet is cut from the 2H crystal, as r²SCAN+rVV10 relaxes that. Its edges are the free sheet's in HSE06, each moved as spin–orbit coupling moves r²SCAN's. The code is our DFT code, but for the crystal, the spin–orbit shifts and the glass's ε∞, which are VASP's.", "check_against_measurements": {"summary": "This method failed its check, against 20 barriers for holes by photoemission on MoS₂ and WS₂ of one or more layers. A change of insulator was 1.31 eV off (root mean square), where 0.5 was allowed and predicting no change gives 1.28. The values were 1.0 eV off, and the worst, one each of TiO₂ and ZnO, 2.5 eV. Three changes of channel on silica were 0.95 eV off, against 0.57. Six conduction edges by internal photoemission were from 0.4 eV too low to 1.4 eV too high. These figures are from before hydrogen was tethered to the anions in the melt. The channel's gap, which the barrier for electrons subtracts, is unchecked, as are the density, the permittivity and the bonds.", "properties": {}}, "caveats": ["The barriers rest on the dipoles of the film's faces, which the potential and the assumed amount of hydrogen set, and the standard errors leave that out. The potential feels no long-range field, and nothing keeps a film unpolarised. So a stack's barriers are for the film's middle, between faces whose own can differ by 2 eV. An insulator that is grown on a sheet may meet it quite differently, and its screening of the sheet's gap isn't included.", "A stack has a gap if r²SCAN gives it over 0.3 eV at its one k-point. The others are averaged in, and the mean is unsound if they are the majority.", "By our own rule, a cell is partly crystallised if its cations' strongest Bragg peak is over half a perfect crystal's. Glassy ones have 0.15 to 0.4 of it, and some lie between.", "The hybrid's gaps of these glasses can miss those of real films by about 2 eV either way. Silica's is 9.9 eV against a measured 8.9 (Afanas'ev and Stesmans, 2000).", "The quick quench leaves defects in some films, such as molecules of water, or silicon with under four anions."], "this_stack": {"electron_barrier_ev": 1.056, "hole_barrier_ev": 3.188, "r2scan_gap_at_one_k_point_ev": 2.474}, "mean_of_all_stacks": {"electron_barrier_ev": 1.035, "hole_barrier_ev": 3.21, "percent_with_a_gap": 93.75}, "partly_crystallised": false, "strongest_bragg_peak_of_the_cations": 0.173, "closest_pair_across_without_hydrogen": {"atoms": "S–O", "angstrom": 2.86}, "hydrogens_on_no_anion": 0, "oxygens_with_two_or_more_hydrogens": 1, "quench_ps": 15.0, "structure_from_learned_potential": {"lattice_angstrom": [[10.97, 0.0, 0.0], [-5.485, 9.5, 0.0], [0.0, 0.0, 26.457]], "sites_fractional": [["W", 0.1689, 0.6594, 0.0629], ["S", 0.835, 0.3249, 0.0043], ["S", 0.8369, 0.3279, 0.122], ["W", 0.3341, 0.9909, 0.0633], ["S", 0.0025, 0.6597, 0.0037], ["S", 0.0019, 0.6595, 0.1219], ["W", 0.1689, 0.1591, 0.0628], ["S", 0.8358, 0.8264, 0.0039], ["S", 0.835, 0.8255, 0.122], ["W", 0.3354, 0.4929, 0.0628], ["S", 0.0021, 0.1594, 0.004], ["S", 0.003, 0.1596, 0.1222], ["W", 0.5018, 0.8264, 0.0628], ["S", 0.1688, 0.4925, 0.0039], ["S", 0.1698, 0.4934, 0.1221], ["W", 0.5023, 0.327, 0.0629], ["S", 0.1698, 0.9928, 0.0037], ["S", 0.1687, 0.9929, 0.1222], ["W", 0.669, 0.6593, 0.0627], ["S", 0.3362, 0.3263, 0.0037], ["S", 0.3353, 0.3263, 0.1216], ["W", 0.8363, 0.993, 0.0633], ["S", 0.5022, 0.6593, 0.0036], ["S", 0.5026, 0.6606, 0.1212], ["W", 0.6701, 0.1589, 0.0637], ["S", 0.3353, 0.8262, 0.0037], ["S", 0.3354, 0.8256, 0.1223], ["W", 0.8361, 0.4931, 0.0625], ["S", 0.5037, 0.1587, 0.0057], ["S", 0.5006, 0.1592, 0.1216], ["W", 0.0027, 0.8263, 0.0629], ["S", 0.6687, 0.4922, 0.0036], ["S", 0.6698, 0.4932, 0.1213], ["W", 0.0029, 0.3262, 0.0632], ["S", 0.6699, 0.9938, 0.0043], ["S", 0.6691, 0.9916, 0.1223], ["O", 0.3471, 0.1306, 0.4723], ["O", 0.6213, 0.9534, 0.3471], ["O", 0.59, 0.2457, 0.6706], ["O", 0.4917, 0.3414, 0.3981], ["Ge", 0.5405, 0.3265, 0.6245], ["O", 0.0551, 0.0793, 0.7982], ["O", 0.2495, 0.9593, 0.7904], ["O", 0.9303, 0.7309, 0.3176], ["Ge", 0.3362, 0.7718, 0.2698], ["Ge", 0.3026, 0.5689, 0.6961], ["Zr", 0.508, 0.2904, 0.8389], ["O", 0.6149, 0.6639, 0.4928], ["Ge", 0.4251, 0.3722, 0.7251], ["Zr", 0.8531, 0.4682, 0.4698], ["O", 0.2876, 0.1937, 0.7275], ["O", 0.1723, 0.758, 0.2547], ["O", 0.5562, 0.1355, 0.403], ["O", 0.8481, 0.057, 0.2386], ["O", 0.3323, 0.4624, 0.7419], ["O", 0.03, 0.9301, 0.7205], ["O", 0.9274, 0.9908, 0.3263], ["O", 0.4576, 0.3999, 0.6608], ["O", 0.4355, 0.1942, 0.9033], ["O", 0.0486, 0.299, 0.7394], ["O", 0.1897, 0.9388, 0.3389], ["Zr", 0.6775, 0.0284, 0.2792], ["Zr", 0.6075, 0.2752, 0.339], ["O", 0.0968, 0.6112, 0.5682], ["O", 0.8785, 0.1615, 0.398], ["O", 0.6497, 0.341, 0.4834], ["O", 0.4018, 0.4357, 0.3027], ["Ge", 0.1744, 0.0899, 0.4829], ["Zr", 0.8225, 0.8933, 0.773], ["O", 0.1324, 0.2206, 0.4581], ["O", 0.8908, 0.4527, 0.8878], ["O", 0.8911, 0.1491, 0.5576], ["Ge", 0.4652, 0.6757, 0.4911], ["O", 0.7008, 0.4784, 0.3216], ["Ge", 0.6698, 0.1439, 0.655], ["O", 0.3851, 0.703, 0.5434], ["Zr", 0.8218, 0.7676, 0.4756], ["Zr", 0.8888, 0.5886, 0.5937], ["O", 0.8104, 0.3991, 0.3918], ["O", 0.2029, 0.6933, 0.4647], ["Ge", 0.2849, 0.0375, 0.5788], ["Ge", 0.5101, 0.2336, 0.4442], ["Ge", 0.8607, 0.9855, 0.5825], ["O", 0.6569, 0.1759, 0.2213], ["Ge", 0.2398, 0.7295, 0.5296], ["O", 0.1771, 0.4456, 0.3794], ["O", 0.4258, 0.2092, 0.5791], ["O", 0.3362, 0.3013, 0.8207], ["O", 0.495, 0.9293, 0.7665], ["O", 0.2371, 0.6536, 0.7331], ["Ge", 0.1062, 0.7646, 0.3156], ["O", 0.3231, 0.5112, 0.4615], ["O", 0.3602, 0.7377, 0.847], ["O", 0.0338, 0.5927, 0.3516], ["Ge", 0.9959, 0.1175, 0.2772], ["O", 0.1005, 0.4135, 0.84], ["O", 0.1513, 0.1162, 0.2593], ["O", 0.7415, 0.8679, 0.706], ["Zr", 0.9613, 0.3479, 0.3616], ["O", 0.8646, 0.7213, 0.7899], ["O", 0.5565, 0.9642, 0.6676], ["O", 0.4249, 0.1804, 0.3012], ["O", 0.7893, 0.9031, 0.4276], ["O", 0.2979, 0.9054, 0.5467], ["O", 0.8965, 0.4367, 0.7768], ["Ge", 0.474, 0.582, 0.263], ["O", 0.3414, 0.6229, 0.2496], ["Zr", 0.6587, 0.994, 0.4194], ["O", 0.4835, 0.8052, 0.4456], ["O", 0.2002, 0.1859, 0.3627], ["O", 0.8632, 0.3716, 0.5435], ["O", 0.9845, 0.0406, 0.6314], ["O", 0.8424, 0.6317, 0.4213], ["O", 0.6601, 0.4901, 0.8563], ["O", 0.9424, 0.4942, 0.6483], ["Zr", 0.2942, 0.6603, 0.3986], ["O", 0.4832, 0.9214, 0.2487], ["Ge", 0.1708, 0.0421, 0.7625], ["O", 0.6881, 0.8695, 0.6022], ["O", 0.1564, 0.0627, 0.5473], ["O", 0.5155, 0.5112, 0.2106], ["Zr", 0.0285, 0.3945, 0.598], ["O", 0.6012, 0.1851, 0.8154], ["Ge", 0.6106, 0.8409, 0.6623], ["O", 0.8601, 0.2362, 0.6448], ["Zr", 0.3019, 0.8027, 0.7879], ["O", 0.6836, 0.468, 0.5971], ["O", 0.1679, 0.4571, 0.655], ["O", 0.6253, 0.1283, 0.5878], ["Ge", 0.651, 0.0822, 0.7803], ["O", 0.3012, 0.7696, 0.3363], ["O", 0.0851, 0.6756, 0.8237], ["O", 0.4633, 0.6727, 0.6661], ["Ge", 0.6887, 0.5978, 0.8035], ["O", 0.0244, 0.2773, 0.3027], ["O", 0.769, 0.0299, 0.8022], ["Ge", 0.1422, 0.3832, 0.4799], ["O", 0.7506, 0.2246, 0.3138], ["Zr", 0.9816, 0.0522, 0.3953], ["O", 0.2167, 0.9824, 0.6398], ["O", 0.8785, 0.8933, 0.5334], ["O", 0.579, 0.4383, 0.7628], ["O", 0.9324, 0.7622, 0.6291], ["O", 0.6223, 0.7498, 0.2757], ["O", 0.0466, 0.9484, 0.4476], ["Ge", 0.9914, 0.4863, 0.8331], ["O", 0.4434, 0.6215, 0.3754], ["Ge", 0.2452, 0.1051, 0.3128], ["O", 0.8815, 0.6315, 0.5156], ["Zr", 0.9304, 0.3669, 0.7121], ["O", 0.6369, 0.7246, 0.8017], ["O", 0.738, 0.1806, 0.725], ["Ge", 0.8529, 0.5793, 0.3581], ["O", 0.152, 0.387, 0.5443], ["Ge", 0.0402, 0.9269, 0.654], ["Ge", 0.7507, 0.1819, 0.5414], ["Zr", 0.3557, 0.4157, 0.3742], ["O", 0.6889, 0.1001, 0.4848], ["Zr", 0.1616, 0.3049, 0.7976], ["O", 0.0049, 0.4016, 0.4532], ["H", 0.4852, 0.4146, 0.2191], ["H", 0.7389, 0.242, 0.2021], ["H", 0.7021, 0.7456, 0.2894], ["H", 0.581, 0.1293, 0.1971], ["H", 0.8162, 0.4747, 0.8815], ["H", 0.0129, 0.6988, 0.812], ["H", 0.4527, 0.1223, 0.9161], ["H", 0.4502, 0.7421, 0.8456]]}, "structure_after_r2scan": {"lattice_angstrom": [[10.97, 0.0, 0.0], [-5.485, 9.5, 0.0], [0.0, 0.0, 26.457]], "sites_fractional": [["W", 0.1544, 0.6213, 0.0618], ["S", 0.8218, 0.2879, 0.0024], ["S", 0.8227, 0.2897, 0.1208], ["W", 0.3191, 0.9527, 0.0621], ["S", 0.9883, 0.6222, 0.0023], ["S", 0.9876, 0.6213, 0.1211], ["W", 0.155, 0.1216, 0.062], ["S", 0.8214, 0.7884, 0.0025], ["S", 0.8207, 0.7877, 0.1213], ["W", 0.3213, 0.4554, 0.0619], ["S", 0.9884, 0.1214, 0.0026], ["S", 0.9885, 0.1216, 0.1213], ["W", 0.4879, 0.7892, 0.0614], ["S", 0.1548, 0.455, 0.0024], ["S", 0.1549, 0.4552, 0.1214], ["W", 0.488, 0.2894, 0.0618], ["S", 0.1542, 0.9547, 0.0026], ["S", 0.1539, 0.9545, 0.1215], ["W", 0.6546, 0.6216, 0.0617], ["S", 0.321, 0.2888, 0.0027], ["S", 0.3214, 0.2888, 0.1214], ["W", 0.8214, 0.9549, 0.062], ["S", 0.4878, 0.6218, 0.0022], ["S", 0.4884, 0.6242, 0.1203], ["W", 0.6559, 0.1214, 0.062], ["S", 0.3203, 0.7879, 0.0022], ["S", 0.3209, 0.7873, 0.1213], ["W", 0.8214, 0.4552, 0.0613], ["S", 0.4877, 0.1202, 0.0038], ["S", 0.4866, 0.1207, 0.1204], ["W", 0.9878, 0.7882, 0.062], ["S", 0.6543, 0.4548, 0.002], ["S", 0.6557, 0.4552, 0.1208], ["W", 0.9889, 0.2885, 0.0618], ["S", 0.6556, 0.9556, 0.0024], ["S", 0.6546, 0.9546, 0.1214], ["O", 0.3516, 0.1412, 0.4735], ["O", 0.6213, 0.9635, 0.3475], ["O", 0.5921, 0.2553, 0.6728], ["O", 0.4952, 0.3511, 0.3987], ["Ge", 0.5379, 0.3391, 0.6295], ["O", 0.0682, 0.093, 0.7975], ["O", 0.2608, 0.9749, 0.7861], ["O", 0.9361, 0.7386, 0.3163], ["Ge", 0.3375, 0.7685, 0.2682], ["Ge", 0.307, 0.5814, 0.697], ["Zr", 0.5298, 0.3075, 0.8366], ["O", 0.6178, 0.6743, 0.4942], ["Ge", 0.4243, 0.375, 0.7328], ["Zr", 0.8557, 0.4783, 0.4697], ["O", 0.2844, 0.197, 0.7181], ["O", 0.1728, 0.7535, 0.2529], ["O", 0.5585, 0.1454, 0.403], ["O", 0.8482, 0.0651, 0.2414], ["O", 0.3327, 0.4743, 0.7429], ["O", 0.0306, 0.9397, 0.7199], ["O", 0.9295, 0.9958, 0.3285], ["O", 0.4665, 0.4179, 0.6678], ["O", 0.4416, 0.2254, 0.8999], ["O", 0.048, 0.304, 0.74], ["O", 0.1981, 0.941, 0.3369], ["Zr", 0.6762, 0.0375, 0.2793], ["Zr", 0.6102, 0.2858, 0.339], ["O", 0.099, 0.6232, 0.5681], ["O", 0.8794, 0.1715, 0.3994], ["O", 0.6525, 0.3514, 0.4839], ["O", 0.4013, 0.4348, 0.3035], ["Ge", 0.1791, 0.1014, 0.4834], ["Zr", 0.834, 0.9063, 0.7717], ["O", 0.1382, 0.2331, 0.4584], ["O", 0.9012, 0.4621, 0.8868], ["O", 0.8921, 0.1586, 0.5565], ["Ge", 0.4684, 0.6864, 0.4924], ["O", 0.7017, 0.489, 0.3222], ["Ge", 0.6741, 0.1575, 0.6554], ["O", 0.3884, 0.7162, 0.5441], ["Zr", 0.8247, 0.7782, 0.476], ["Zr", 0.8831, 0.5971, 0.5938], ["O", 0.8093, 0.4076, 0.3927], ["O", 0.2073, 0.7041, 0.465], ["Ge", 0.2863, 0.0475, 0.58], ["Ge", 0.5137, 0.2433, 0.4446], ["Ge", 0.8624, 0.9967, 0.5824], ["O", 0.6454, 0.1841, 0.2242], ["Ge", 0.2426, 0.7419, 0.5299], ["O", 0.1786, 0.4527, 0.3818], ["O", 0.4213, 0.2209, 0.5843], ["O", 0.3569, 0.3088, 0.8042], ["O", 0.5081, 0.943, 0.7691], ["O", 0.2468, 0.6691, 0.735], ["Ge", 0.1101, 0.7663, 0.3137], ["O", 0.327, 0.5233, 0.4628], ["O", 0.3642, 0.7618, 0.8521], ["O", 0.0297, 0.5922, 0.3498], ["Ge", 0.9969, 0.1215, 0.279], ["O", 0.113, 0.4315, 0.8375], ["O", 0.1509, 0.1188, 0.2608], ["O", 0.744, 0.8776, 0.7056], ["Zr", 0.963, 0.358, 0.3619], ["O", 0.8802, 0.7368, 0.7895], ["O", 0.562, 0.978, 0.669], ["O", 0.4274, 0.1866, 0.3019], ["O", 0.7925, 0.9142, 0.4286], ["O", 0.3023, 0.9195, 0.5455], ["O", 0.9094, 0.4556, 0.7754], ["Ge", 0.4792, 0.5805, 0.263], ["O", 0.3464, 0.6211, 0.2491], ["Zr", 0.6635, 0.0058, 0.4197], ["O", 0.4884, 0.8134, 0.4455], ["O", 0.203, 0.1873, 0.364], ["O", 0.8649, 0.3826, 0.5439], ["O", 0.9873, 0.0522, 0.6309], ["O", 0.8494, 0.6447, 0.4209], ["O", 0.677, 0.5059, 0.8557], ["O", 0.9417, 0.507, 0.6476], ["Zr", 0.3012, 0.6693, 0.3993], ["O", 0.4837, 0.921, 0.2486], ["Ge", 0.1795, 0.0562, 0.759], ["O", 0.6894, 0.8825, 0.602], ["O", 0.1589, 0.0735, 0.5476], ["O", 0.524, 0.5083, 0.212], ["Zr", 0.0322, 0.4099, 0.5975], ["O", 0.6238, 0.2019, 0.8173], ["Ge", 0.6131, 0.8526, 0.6624], ["O", 0.8643, 0.2509, 0.6436], ["Zr", 0.3128, 0.8198, 0.7891], ["O", 0.6792, 0.4755, 0.5984], ["O", 0.1636, 0.47, 0.6581], ["O", 0.6269, 0.1405, 0.5885], ["Ge", 0.6661, 0.0959, 0.7804], ["O", 0.2982, 0.7658, 0.3347], ["O", 0.0942, 0.693, 0.8238], ["O", 0.4622, 0.6858, 0.6641], ["Ge", 0.7042, 0.6133, 0.8027], ["O", 0.0296, 0.2809, 0.3065], ["O", 0.7867, 0.0468, 0.8012], ["Ge", 0.1459, 0.395, 0.48], ["O", 0.7552, 0.2358, 0.3145], ["Zr", 0.9855, 0.0644, 0.3964], ["O", 0.2105, 0.9779, 0.6389], ["O", 0.8813, 0.9033, 0.5338], ["O", 0.5981, 0.4592, 0.7618], ["O", 0.9227, 0.7698, 0.6292], ["O", 0.6253, 0.7469, 0.2778], ["O", 0.051, 0.9604, 0.448], ["Ge", 0.0028, 0.504, 0.8322], ["O", 0.4452, 0.6255, 0.3755], ["Ge", 0.2472, 0.108, 0.3134], ["O", 0.8815, 0.6406, 0.5155], ["Zr", 0.938, 0.3827, 0.711], ["O", 0.6527, 0.7409, 0.8019], ["O", 0.7472, 0.1957, 0.7249], ["Ge", 0.8555, 0.5892, 0.3578], ["O", 0.1544, 0.3986, 0.5445], ["Ge", 0.0371, 0.9338, 0.6535], ["Ge", 0.7516, 0.1928, 0.5419], ["Zr", 0.3552, 0.4197, 0.3744], ["O", 0.6872, 0.1097, 0.4854], ["Zr", 0.1645, 0.3164, 0.7951], ["O", 0.0068, 0.4119, 0.4541], ["H", 0.4875, 0.4097, 0.2194], ["H", 0.7267, 0.2542, 0.2057], ["H", 0.7089, 0.7434, 0.2874], ["H", 0.5703, 0.1363, 0.1995], ["H", 0.8304, 0.4907, 0.883], ["H", 0.0217, 0.7154, 0.8111], ["H", 0.4503, 0.1687, 0.926], ["H", 0.4544, 0.7669, 0.8548]]}, "definitions": "The barrier for holes is the channel's valence edge less the insulator's, and that for electrons is the insulator's conduction edge less the channel's. By our own rule, the glass's valence edge passes over one filled level for every 20 anions, which in oxides usually puts it 0.2 to 0.7 eV under the highest, and with nitrogen can put it further. Its conduction edge passes over up to as many empty levels that are spread over fewer than ten atoms.", "run_times": ["r²SCAN and HSE06 on the channel in our DFT code, 2 runs (3 to 12 atoms): 22 to 28 s each on 16 vCPUs (AMD EPYC, Intel Xeon).", "melt, quench and vibrations of the glass with PET-MAD, 6 runs (105 atoms): 1,312 to 3,438 s each on 4 vCPUs (AMD EPYC, Intel Xeon).", "r²SCAN relaxation of the glass in our DFT code, 6 runs (105 atoms): 125 to 722 s each on 16 vCPUs (AMD EPYC, Intel Xeon).", "levels of the glass in our DFT code, once with HSE06 and twice with dielectric-dependent PBE0, 6 runs (105 atoms): 249 to 643 s each on 16 vCPUs (AMD EPYC, Intel Xeon).", "melt and quench of the film with PET-MAD, 16 runs (132 atoms): 806 to 3,617 s each on 4 vCPUs (AMD EPYC, Intel Xeon).", "relaxation of the sheet on the film with PET-MAD and D3, 16 runs (168 atoms): 382 to 946 s each on 4 vCPUs (AMD EPYC, Intel Xeon).", "r²SCAN+rVV10 relaxation of the stack in our DFT code, 16 runs (168 atoms): 64 to 128 s each on 16 vCPUs (AMD EPYC, Intel Xeon)."]}